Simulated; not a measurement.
{"formula": "ZrTiNi4", "space_group": "F-43m", "property": "Bader charges", "method": {"name": "r²SCAN, with Bader's analysis of the density", "program": "our DFT code", "known_error": "In our tests on over 100 crystals, our DFT code's and VASP's mean charges of an element differed by 0.01 e in the median, and by about 0.3 e at most, in perchlorates, where our DFT code's match a calculation with all the electrons."}, "notes": ["A Bader charge is not an oxidation state: in a salt it's usually smaller, and in an alloy it also counts how the atoms share the space.", "Our own script averages the atoms' charges, and gives any maximum of the density on a bond between two like atoms of a non-metal or metalloid to those atoms.", "Electrons between the atoms, as in an electride, count as an atom's unless the density has a maximum there."], "structure": {"cell": {"a": 6.784}, "sites": [["Zr", "4a", 0, 0, 0], ["Ti", "4c", 0.25, 0.25, 0.25], ["Ni", "16e", 0.6243, 0.6243, 0.6243]], "relaxed_in": "r²SCAN", "starting_structure": "a calculated one from the Alexandria database"}, "values": {"mean_charges_e": {"Zr": 1.49, "Ti": 1.33, "Ni": -0.7}, "mean_basin_volumes_Å3": {"Zr": 13.4, "Ti": 10.7, "Ni": 13.5}}, "ground_state": {"method": "r²SCAN", "program": "our DFT code", "energy_above_hull_meV_per_atom": 94, "magnetic_order": "none"}, "run_times": {"this_property": ["Our DFT code, r²SCAN single point with Bader charges (6 atoms, 11×11×11 k-mesh): 28 s on 4 vCPUs (Intel Xeon)."]}}